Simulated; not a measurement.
{"material": "amorphous Hf₆₉Ta₃₁ oxide", "family": "amorphous high-κ oxides", "design": {"base": "Hf", "second": "Ta", "second_percent": 31, "third": null, "third_percent": 0, "fourth": null, "fourth_percent": 0, "nitrogen": 0}, "nominal_atomic_percent": {"Hf": 21.87, "O": 68.3, "Ta": 9.83}, "method": "One cell of this glass, which learned potentials quenched from the melt and DFT then relaxed. One cell's values scatter about the glass's. Springs kept the hot anions from pairing. So fast a quench leaves more disorder than a real glass has, and the composition may really crystallise or unmix. VASP then calculated the cells in r²SCAN+rVV10 at one k-point, without spin. A cell counts as relaxed if no force is over 0.15 eV/Å. A learned potential proposes how the ions follow a strain or a field, and directions in which it slides are pinned. That can leave one cell's modulus a fifth too high. The moduli are Voigt's averages, an upper bound. Neighbours are counted within 1.32 times the cation's usual distance to its three nearest anions, and their means are over the cations. The mean bond length averages each kind of bond's median. The formation energy is from the elements' crystals and molecules, whose runs had their own cutoff and k-meshes, with no correction. The electrons' responses are plain r²SCAN's. The spectrum is of independent electrons on a finer mesh, with the empty bands raised by HSE06's shift. Tauc's line is fitted where α is 30,000 to 200,000 per cm, and no gap is given where it ends well below the cells' lowest transitions. The index is at 633 nm, from ε∞ in a finite field, with that spectrum's dispersion.", "check_against_measurements": {"summary": "Against measurements on dense films and bulk glasses of oxides and oxynitrides, this method's mean error, and its root-mean-square error in a change, were: density 1% low and 5% (45 cases); Young's modulus 18% low and 21% (29 cases); index 1% high and 3% (34 cases); dielectric constant κ 3% low and 37% (76 cases); Tauc gap 13% low and 23% (31 cases, and 1 with no value). Over amorphous materials of all sorts, they were 1% high and 2% for 50 bond lengths, and 1% high and 13% for 53 coordination numbers. No formation energy or thermal conductivity was compared.", "properties": {"density": {"bar": "met", "least_change_taken_as_resolved": "12%"}, "Young's modulus": {"bar": "missed, with an error in a change of 21% (23% among films), against a bar of 11% and 64% for predicting no change", "least_change_taken_as_resolved": "26%"}, "refractive index": {"bar": "missed, with an error in a change of 4.1% among films, against a bar of 3.5% and 19% for predicting no change", "least_change_taken_as_resolved": "7%"}, "dielectric constant κ": {"bar": "missed, with an error in a change of 37% (45% among films), against a bar of 15% and 90% for predicting no change", "least_change_taken_as_resolved": "57%"}, "Tauc gap": {"bar": "missed, with an error in a change of 23%, against a bar of 9% and 39% for predicting no change", "least_change_taken_as_resolved": "26%"}, "mean bond length": {"bar": "missed, with an error in a change of 2.7% among films, against a bar of 2% and 22% for predicting no change", "least_change_taken_as_resolved": "4%"}, "mean coordination number": {"bar": "missed, with an error in a change of 13% (15% among films), against a bar of 10% and 69% for predicting no change", "least_change_taken_as_resolved": "17%"}}}, "atoms_in_the_cell": {"Hf": 22, "O": 69, "Ta": 10}, "density_g_per_cm3": 9.584, "youngs_modulus_gpa": 155.106, "mean_coordination": 6.844, "mean_bond_length_angstrom": 2.103, "formation_energy_ev_per_atom": -3.505, "bulk_modulus_gpa": 163.631, "shear_modulus_gpa": 57.789, "failures": [], "structure_from_the_learned_potential": {"cubic_cell_side_angstrom": 10.614, "positions_angstrom": {"Hf": [[9.509, 1.76, 1.317], [1.02, 6.218, 1.606], [6.859, 1.691, 7.69], [10.165, 3.734, 9.536], [0.738, 9.227, 3.169], [6.542, 1.803, 2.628], [9.277, 6.771, 8.436], [3.645, 6.655, 3.838], [2.078, 1.389, 1.664], [8.908, 10.042, 6.66], [4.798, 2.008, 10.549], [7.35, 7.122, 5.798], [4.445, 9.749, 2.587], [3.342, 10.074, 9.133], [5.22, 9.815, 5.682], [5.443, 4.251, 5.344], [9.916, 1.343, 4.611], [6.871, 10.062, 10.211], [2.034, 0.025, 5.828], [1.326, 3.842, 4.2], [2.768, 4.682, 9.762], [7.914, 9.506, 3.449]], "O": [[1.779, 2.39, 5.752], [8.442, 8.181, 7.365], [3.9, 8.053, 9.095], [4.767, 8.358, 4.191], [4.738, 9.446, 0.316], [7.667, 5.145, 4.807], [5.786, 3.417, 1.281], [9.469, 8.846, 2.108], [8.189, 1.118, 5.91], [2.389, 5.064, 2.578], [2.975, 6.347, 0.305], [9.543, 6.983, 5.313], [2.723, 0.887, 7.698], [7.794, 10.599, 8.352], [0.48, 7.366, 7.641], [7.807, 5.797, 7.255], [8.468, 0.916, 2.981], [0.386, 0.147, 1.519], [10.454, 4.983, 3.219], [1.272, 9.734, 9.452], [6.114, 0.026, 3.615], [9.588, 9.814, 4.516], [6.395, 3.037, 9.325], [2.53, 10.027, 2.296], [0.486, 2.354, 0.193], [5.061, 5.436, 2.995], [4.482, 1.248, 1.928], [2.667, 2.59, 3.19], [5.552, 0.901, 6.525], [10.057, 4.971, 7.778], [4.23, 7.706, 1.973], [3.82, 3.048, 9.065], [1.127, 5.232, 5.612], [9.004, 0.069, 0.037], [7.074, 9.223, 1.588], [9.266, 8.039, 10.156], [5.401, 2.922, 3.829], [5.328, 6.204, 5.797], [1.207, 8.872, 5.263], [7.286, 9.167, 5.364], [6.71, 1.113, 0.695], [6.671, 7.773, 10.363], [6.931, 3.401, 6.506], [0.105, 2.394, 2.896], [1.003, 8.181, 1.08], [1.608, 7.318, 3.399], [5.398, 5.579, 10.224], [3.274, 3.413, 0.815], [9.575, 6.336, 1.571], [3.656, 10.593, 4.638], [5.774, 8.175, 7.022], [3.484, 9.278, 7.004], [3.507, 5.719, 8.151], [8.439, 5.369, 9.748], [3.473, 4.55, 4.555], [7.747, 7.331, 3.291], [2.998, 0.911, 10.497], [4.315, 3.355, 6.641], [9.855, 3.317, 5.29], [8.633, 3.201, 0.229], [1.084, 0.464, 4.057], [5.341, 0.514, 9.141], [7.29, 5.656, 1.516], [8.077, 3.414, 2.765], [2.884, 7.042, 5.772], [0.777, 5.127, 10.449], [1.453, 3.626, 8.459], [0.034, 0.406, 6.516], [8.877, 2.806, 8.033]], "Ta": [[0.729, 7.041, 5.824], [4.637, 7.376, 0.154], [8.054, 7.513, 1.218], [10.559, 9.447, 0.102], [2.748, 2.733, 7.377], [6.922, 4.452, 10.494], [4.081, 7.248, 7.198], [4.07, 3.851, 2.595], [8.557, 5.188, 3.068], [8.753, 4.101, 6.633]]}}, "structure_relaxed_by_dft": {"cubic_cell_side_angstrom": 10.583, "positions_angstrom": {"Hf": [[9.492, 1.748, 1.307], [1.014, 6.195, 1.6], [6.824, 1.717, 7.677], [10.128, 3.7, 9.491], [0.722, 9.187, 3.163], [6.536, 1.802, 2.636], [9.253, 6.753, 8.404], [3.645, 6.623, 3.838], [2.084, 1.339, 1.729], [8.877, 10.043, 6.642], [4.76, 2.0, 10.52], [7.317, 7.122, 5.783], [4.454, 9.699, 2.574], [3.318, 10.063, 9.094], [5.223, 9.794, 5.661], [5.441, 4.255, 5.296], [9.907, 1.358, 4.599], [6.842, 10.035, 10.18], [2.05, 0.03, 5.787], [1.343, 3.837, 4.196], [2.732, 4.665, 9.73], [7.892, 9.475, 3.435]], "O": [[1.749, 2.369, 5.71], [8.45, 8.169, 7.316], [3.894, 8.053, 9.05], [4.793, 8.318, 4.181], [4.72, 9.402, 0.332], [7.618, 5.128, 4.811], [5.767, 3.399, 1.307], [9.411, 8.82, 2.074], [8.171, 1.145, 5.862], [2.454, 5.094, 2.553], [2.914, 6.364, 0.269], [9.51, 6.913, 5.249], [2.725, 0.888, 7.657], [7.766, 0.005, 8.323], [0.483, 7.346, 7.599], [7.783, 5.796, 7.234], [8.455, 0.918, 2.969], [0.377, 0.137, 1.517], [10.469, 4.971, 3.18], [1.258, 9.683, 9.405], [6.104, 0.022, 3.609], [9.577, 9.788, 4.482], [6.351, 3.031, 9.311], [2.531, 9.942, 2.287], [0.476, 2.336, 0.172], [5.117, 5.378, 3.101], [4.446, 1.234, 1.928], [2.692, 2.587, 3.206], [5.531, 0.912, 6.508], [10.025, 4.956, 7.751], [4.225, 7.634, 1.984], [3.784, 3.036, 9.029], [1.139, 5.2, 5.624], [8.954, 0.057, 0.041], [7.007, 9.192, 1.592], [9.242, 8.002, 10.122], [5.376, 2.869, 3.84], [5.299, 6.194, 5.816], [1.204, 8.856, 5.243], [7.281, 9.166, 5.359], [6.67, 1.104, 0.706], [6.662, 7.759, 10.305], [6.896, 3.404, 6.492], [0.144, 2.389, 2.875], [0.992, 8.158, 1.102], [1.57, 7.275, 3.422], [5.366, 5.555, 10.248], [3.275, 3.425, 0.809], [9.541, 6.33, 1.579], [3.664, 10.555, 4.595], [5.78, 8.17, 7.014], [3.481, 9.257, 6.96], [3.48, 5.702, 8.131], [8.399, 5.358, 9.716], [3.45, 4.54, 4.561], [7.71, 7.311, 3.299], [2.972, 0.895, 10.487], [4.309, 3.348, 6.602], [9.833, 3.337, 5.246], [8.585, 3.183, 0.231], [1.11, 0.465, 4.0], [5.306, 0.505, 9.12], [7.276, 5.648, 1.53], [8.066, 3.421, 2.771], [2.873, 7.024, 5.746], [0.743, 5.104, 10.428], [1.426, 3.613, 8.432], [0.046, 0.416, 6.472], [8.83, 2.8, 8.009]], "Ta": [[0.737, 7.014, 5.779], [4.596, 7.345, 0.148], [8.014, 7.496, 1.196], [10.522, 9.414, 0.104], [2.74, 2.741, 7.338], [6.919, 4.42, 10.496], [4.075, 7.23, 7.172], [4.073, 3.828, 2.59], [8.558, 5.204, 3.083], [8.715, 4.111, 6.592]]}}, "run_times": ["melt and quench on the learned potential PET-MAD-S 1.6 (101 atoms): 3,814 s on 4 vCPUs (Intel Xeon).", "r²SCAN+rVV10 relaxation in VASP, 6 runs (101 atoms): 388 to 1,785 s each on 16 vCPUs (AMD EPYC, Intel Xeon).", "r²SCAN response to a field in VASP, 4 runs (101 atoms): 1,856 to 2,283 s each on 16 vCPUs (AMD EPYC).", "r²SCAN+rVV10 force constants in VASP, 4 runs (101 atoms): 551 to 1,343 s each on 16 vCPUs (AMD EPYC).", "r²SCAN+rVV10 elastic constants in VASP, 6 runs (101 atoms): 917 to 1,680 s each on 16 vCPUs (AMD EPYC, Intel Xeon).", "HSE06 levels in VASP, 4 runs (101 atoms): 303 to 345 s each on 16 vCPUs (AMD EPYC).", "r²SCAN optical spectrum in VASP, 4 runs (101 atoms): 822 to 1,110 s each on 16 vCPUs (AMD EPYC).", "melt and quench on the learned potential PET-MAD-S 1.6 (with VASP's single points, to correct its pressure), 5 runs (101 atoms): 4,919 to 8,548 s each on 4 vCPUs (AMD EPYC)."]}